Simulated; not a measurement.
{"material": "amorphous SiO₂/largely crystalline HfO₂ with an oxide layer of 75% Ba and 25% Gd", "family": "dipole layers between amorphous silica and largely crystalline hafnia", "design": {"dopant": "Gd", "codopant": "Ba", "share": 75}, "added_cations_1e14_per_cm2": {"Ba": 5.44, "Gd": 1.81}, "method": "Learned potentials made this structure. NEP89 quenched the two films, and PET-MAD relaxed them, and then, with every mass set to 25 u, melted the middle of the stack at 5000 K, held it at 3200 K for 4.5 ps, cooled it to 1400 K in 9 ps and then to 100 K, and relaxed it. r²SCAN in VASP at 420 eV (PAW, Γ point, dipole correction) then relaxed it for up to 12 steps, towards 0.12 eV/Å. Atoms tagged 0 stayed where the potentials put them, and those tagged 2 moved as one body. A threshold shift is the vacuum step of a blank, which is the same stack with a layer of HfO₂, less this stack's. The learned potential is poor for open 4f shells, so it melted Y in place of Gd, and only the DFT relaxation tells the two apart. There Gd is trivalent, with its 4f electrons held in the core, so their levels are left out of the gap. Our DFT code has no PAW file of Eu, Gd or Yb with 4f in the core, so VASP calculated these cells. The undoped ones are our DFT code's.", "check_against_measurements": "This method missed its check: for six elements, differences between mean shifts were 0.32 V off, where 0.25 was allowed and predicting no change gives 0.44. That supports a large change's direction, and not its size. The other quantities are unchecked. No measured shift was compared for Ba. Measured with Gd alone, in other stacks: about −0.35 V from a cap of unknown dose, though +0.11 V without the gate's silicon overlayer (Caraveo-Frescas et al., Applied Physics Letters, 2012).", "limits": "There is no silicon channel, gate metal or fixed charge, and the layer was put at the interface by hand. The potentials have no explicit long-range electrostatics. PET-MAD's energies favour large dipoles more than r²SCAN's do, so it probably exaggerates differences between layers. The slab's free faces can set its gap. The melt's height is fixed by an assumed volume for each oxide, which the added thickness mostly repeats.", "note": "This is one small glass. Its step scatters from glass to glass by 0.6 to 1.2 V, depending on the layer, so only the mean of many is a prediction. A state's shares are of its weight inside VASP's PAW spheres, and another division would give other shares.", "zero_of_the_shifts": "The blank only adds HfO₂ to HfO₂, which should shift nothing, yet its vacuum step lies 0.26 ± 0.05 V from that of the stack with no layer, for an unknown cause. So the zero of these shifts is unsure by about that much, and those from the blank were mostly more negative than the measured ones.", "threshold_shift_of_all_cells_V": {"mean": -1.005, "standard_error": 0.079, "cells": 126, "mean_from_the_stack_with_no_layer": -0.74}, "r2SCAN": {"vacuum_step_hafnia_less_silica_eV": 0.159, "slab_gap_eV": 3.843, "highest_filled_state_shares": {"O": 0.97, "Si": 0.01, "Hf": 0.0, "Ba": 0.02, "Gd": 0.0}, "lowest_empty_state_shares": {"O": 0.59, "Si": 0.34, "Hf": 0.0, "Ba": 0.04, "Gd": 0.03}, "threshold_shift_V": -2.055, "largest_force_left_eV_per_angstrom": 0.086, "dopants": {"Ba": {"effective_coordination_number": 5.74, "oxygen_bond_angstrom": 2.683, "share_of_its_oxygens_on_Si": 0.66, "share_of_its_oxygens_on_Hf": 0.41}, "Gd": {"effective_coordination_number": 5.04, "oxygen_bond_angstrom": 2.288, "share_of_its_oxygens_on_Si": 0.73, "share_of_its_oxygens_on_Hf": 0.36}}, "Si_O_Si_bridges": 41, "oxygens_on_one_Si": 15, "O_O_bonds": 0}, "structure_from_the_learned_potentials": {"cell_angstrom": [10.5, 10.5, 30.0], "elements": "O O O O Si Si O Si Si Si Si O O Si O O O O Si O O O Si O O O Si Si O Si Si Si Si O O O O Si O O O Si O Si O O O O Si O O O O O O Si Si O Si O O O O O Si O O O O Si O O Hf O O O O O O O O O O O O O O Hf O Hf O Hf O O Hf O O O O O Hf Hf O Hf O O O O O Hf O Hf Hf Hf O Hf O Hf O Hf O O O O O O Hf Hf Hf O Hf O O O Hf Hf Hf O O O O Hf Hf O O Ba O O Ba Ba Gd O O Ba Ba O Gd O O O Ba", "tags": "11100110101111110100100100100100010101110111101110000011010011101010010111211112112221122211221212112121222222211222121212121112221211212112111211111111111111111", "positions_angstrom": [[0.753, 3.006, 10.422], [10.126, 7.773, 14.408], [2.01, 3.323, 13.355], [1.158, 9.436, 7.491], [10.282, 9.322, 8.298], [7.097, 7.288, 12.246], [4.429, 0.039, 15.213], [3.871, 9.848, 6.806], [2.674, 4.456, 12.348], [7.702, 5.45, 6.757], [3.488, 0.332, 9.655], [2.977, 5.741, 13.283], [1.467, 5.165, 11.371], [8.625, 7.889, 13.927], [4.254, 6.648, 11.339], [1.884, 2.235, 17.016], [6.388, 6.367, 6.558], [4.199, 10.431, 11.006], [8.786, 3.986, 9.15], [4.925, 8.612, 6.636], [10.15, 4.914, 9.306], [4.45, 1.598, 9.127], [5.206, 7.167, 7.319], [9.97, 1.007, 11.15], [5.641, 7.363, 8.884], [8.546, 9.056, 5.718], [4.332, 6.93, 13.151], [4.771, 2.083, 7.614], [7.656, 3.997, 6.023], [1.09, 4.521, 9.931], [1.164, 9.407, 5.88], [3.706, 4.853, 8.214], [9.131, 0.048, 6.121], [4.911, 4.973, 9.355], [3.899, 6.18, 7.278], [5.741, 7.942, 12.759], [9.299, 10.493, 7.75], [0.606, 2.94, 14.097], [8.58, 3.276, 10.616], [3.348, 8.214, 13.512], [9.624, 7.906, 7.837], [0.783, 0.081, 10.796], [1.915, 6.417, 16.955], [9.961, 2.6, 11.335], [5.398, 2.642, 15.655], [0.422, 7.996, 5.472], [1.924, 0.758, 9.843], [5.037, 6.242, 14.48], [5.339, 6.368, 10.169], [3.931, 3.467, 7.382], [6.352, 2.299, 7.482], [4.395, 0.877, 6.571], [0.125, 0.099, 5.414], [2.744, 9.601, 5.621], [1.495, 10.063, 12.123], [5.499, 1.225, 14.883], [9.46, 7.758, 6.202], [8.337, 8.421, 12.35], [7.792, 2.586, 6.828], [8.871, 6.288, 5.981], [0.503, 4.078, 15.27], [9.964, 3.095, 12.874], [6.814, 6.319, 10.956], [8.246, 1.367, 5.839], [7.715, 9.964, 15.943], [8.867, 2.793, 8.039], [3.794, 3.737, 11.536], [2.251, 5.004, 8.913], [7.91, 5.144, 8.363], [10.216, 4.178, 16.796], [3.472, 9.816, 8.394], [0.101, 9.362, 9.891], [0.408, 0.894, 16.613], [3.126, 7.863, 18.894], [1.401, 9.508, 24.583], [5.618, 5.78, 20.428], [0.628, 4.31, 18.192], [3.109, 4.279, 18.878], [5.401, 2.528, 19.991], [6.644, 6.009, 24.586], [3.098, 9.472, 20.908], [9.42, 5.583, 16.594], [1.716, 7.757, 22.766], [9.459, 9.512, 24.533], [9.455, 6.017, 24.541], [8.329, 9.354, 20.948], [8.405, 2.502, 21.005], [5.496, 0.76, 24.154], [4.246, 4.267, 22.573], [8.088, 6.013, 23.064], [5.834, 7.772, 18.903], [4.441, 7.777, 20.399], [4.246, 0.76, 22.568], [6.971, 4.262, 22.77], [7.069, 6.032, 19.021], [6.97, 0.761, 22.77], [3.104, 6.083, 20.831], [4.202, 6.02, 24.531], [8.35, 6.086, 20.955], [0.579, 7.776, 18.832], [5.5, 4.261, 24.158], [1.844, 2.523, 18.986], [6.97, 7.761, 22.772], [4.372, 4.21, 20.473], [1.719, 0.76, 22.766], [9.498, 0.761, 22.58], [9.458, 2.511, 24.535], [6.644, 9.511, 24.586], [1.716, 4.264, 22.76], [2.834, 9.509, 23.05], [4.203, 9.512, 24.523], [9.623, 0.863, 20.417], [1.743, 9.563, 19.126], [0.253, 0.759, 24.161], [9.497, 4.264, 22.581], [5.495, 7.76, 24.158], [8.256, 0.571, 19.022], [0.254, 4.26, 24.162], [7.667, 8.587, 15.026], [0.251, 7.758, 24.164], [0.336, 2.654, 20.359], [1.4, 6.006, 24.584], [8.441, 7.693, 18.827], [1.4, 2.513, 24.577], [3.081, 0.753, 18.984], [0.366, 5.864, 20.407], [4.352, 0.856, 20.502], [2.836, 6.011, 23.053], [8.086, 9.511, 23.062], [4.203, 2.512, 24.522], [9.533, 4.238, 20.459], [6.644, 2.511, 24.582], [6.732, 9.709, 17.199], [8.283, 4.402, 18.964], [8.088, 2.511, 23.06], [9.741, 7.696, 20.459], [2.835, 2.512, 23.048], [0.49, 0.807, 18.746], [3.012, 2.545, 20.938], [9.498, 7.758, 22.58], [0.324, 9.562, 20.58], [1.862, 6.062, 18.984], [7.221, 9.348, 19.18], [4.245, 7.76, 22.57], [9.513, 2.698, 16.821], [3.298, 4.331, 15.897], [9.263, 10.133, 16.342], [7.887, 6.441, 13.472], [4.426, 8.222, 16.449], [6.998, 2.459, 17.894], [0.136, 7.619, 16.642], [1.411, 9.597, 16.995], [0.631, 1.444, 14.646], [7.072, 4.81, 15.276], [5.81, 2.503, 11.227], [5.247, 1.379, 13.281], [3.578, 10.316, 13.095], [6.1, 5.259, 17.514], [5.6, 9.804, 20.311], [7.082, 0.732, 15.141], [1.108, 7.551, 12.323]]}, "structure_after_r2SCAN": {"cell_angstrom": [10.5, 10.5, 30.0], "elements": "O O O O Si Si O Si Si Si Si O O Si O O O O Si O O O Si O O O Si Si O Si Si Si Si O O O O Si O O O Si O Si O O O O Si O O O O O O Si Si O Si O O O O O Si O O O O Si O O Hf O O O O O O O O O O O O O O Hf O Hf O Hf O O Hf O O O O O Hf Hf O Hf O O O O O Hf O Hf Hf Hf O Hf O Hf O Hf O O O O O O Hf Hf Hf O Hf O O O Hf Hf Hf O O O O Hf Hf O O Ba O O Ba Ba Gd O O Ba Ba O Gd O O O Ba", "tags": "11100110101111110100100100100100010101110111101110000011010011101010010111211112112221122211221212112121222222211222121212121112221211212112111211111111111111111", "positions_angstrom": [[0.726, 2.966, 10.355], [10.116, 7.802, 14.304], [2.026, 3.252, 13.321], [1.158, 9.436, 7.491], [10.282, 9.322, 8.298], [7.076, 7.267, 12.194], [4.426, 0.012, 15.227], [3.871, 9.848, 6.806], [2.69, 4.394, 12.33], [7.702, 5.45, 6.757], [3.482, 0.333, 9.662], [2.992, 5.693, 13.24], [1.458, 5.089, 11.373], [8.612, 7.903, 13.834], [4.217, 6.625, 11.285], [1.79, 2.225, 16.961], [6.388, 6.367, 6.558], [4.195, 10.44, 11.014], [8.786, 3.986, 9.15], [4.925, 8.612, 6.636], [10.152, 4.91, 9.295], [4.45, 1.598, 9.127], [5.206, 7.167, 7.319], [9.96, 0.986, 11.148], [5.641, 7.363, 8.884], [8.546, 9.056, 5.718], [4.33, 6.902, 13.095], [4.771, 2.083, 7.614], [7.656, 3.997, 6.023], [1.089, 4.492, 9.918], [1.164, 9.407, 5.88], [3.706, 4.853, 8.214], [9.131, 0.048, 6.121], [4.927, 4.958, 9.324], [3.899, 6.18, 7.278], [5.713, 7.934, 12.664], [9.299, 10.493, 7.75], [0.612, 2.899, 14.064], [8.575, 3.266, 10.605], [3.339, 8.173, 13.48], [9.624, 7.906, 7.837], [0.764, 0.052, 10.797], [1.798, 6.425, 16.9], [9.957, 2.581, 11.311], [5.359, 2.621, 15.692], [0.422, 7.996, 5.472], [1.909, 0.733, 9.842], [5.072, 6.204, 14.386], [5.333, 6.344, 10.15], [3.931, 3.467, 7.382], [6.352, 2.299, 7.482], [4.395, 0.877, 6.571], [0.125, 0.099, 5.414], [2.744, 9.601, 5.621], [1.461, 10.014, 12.116], [5.471, 1.222, 14.899], [9.46, 7.758, 6.202], [8.297, 8.416, 12.256], [7.792, 2.586, 6.828], [8.871, 6.288, 5.981], [0.493, 4.05, 15.212], [9.978, 3.094, 12.838], [6.796, 6.258, 10.934], [8.246, 1.367, 5.839], [7.669, 9.94, 15.886], [8.867, 2.793, 8.039], [3.798, 3.693, 11.477], [2.251, 5.004, 8.913], [7.91, 5.144, 8.363], [10.154, 4.164, 16.703], [3.472, 9.816, 8.394], [0.085, 9.343, 9.885], [0.335, 0.88, 16.569], [3.006, 7.866, 18.816], [1.234, 9.508, 24.482], [5.458, 5.747, 20.31], [0.533, 4.312, 18.106], [2.983, 4.282, 18.79], [5.231, 2.544, 19.916], [6.477, 6.01, 24.484], [2.952, 9.469, 20.82], [9.342, 5.558, 16.472], [1.549, 7.758, 22.665], [9.292, 9.513, 24.432], [9.288, 6.017, 24.439], [8.162, 9.323, 20.859], [8.245, 2.503, 20.891], [5.329, 0.76, 24.053], [4.079, 4.268, 22.472], [7.921, 6.014, 22.962], [5.72, 7.785, 18.897], [4.281, 7.782, 20.326], [4.079, 0.761, 22.467], [6.805, 4.262, 22.669], [6.93, 6.056, 18.946], [6.804, 0.762, 22.668], [2.946, 6.087, 20.736], [4.035, 6.02, 24.43], [8.185, 6.094, 20.86], [0.472, 7.778, 18.805], [5.333, 4.262, 24.056], [1.708, 2.53, 18.926], [6.803, 7.762, 22.671], [4.21, 4.211, 20.4], [1.552, 0.76, 22.665], [9.331, 0.762, 22.478], [9.291, 2.512, 24.433], [6.478, 9.512, 24.484], [1.55, 4.264, 22.659], [2.667, 9.51, 22.948], [4.036, 9.513, 24.422], [9.5, 0.879, 20.335], [1.619, 9.568, 19.074], [0.086, 0.76, 24.06], [9.33, 4.264, 22.48], [5.329, 7.761, 24.057], [8.169, 0.541, 18.928], [0.087, 4.261, 24.06], [7.643, 8.589, 14.928], [0.084, 7.759, 24.063], [0.167, 2.68, 20.252], [1.233, 6.007, 24.483], [8.322, 7.689, 18.732], [1.234, 2.514, 24.476], [2.928, 0.756, 18.922], [0.197, 5.849, 20.307], [4.202, 0.874, 20.422], [2.67, 6.012, 22.951], [7.919, 9.512, 22.961], [4.036, 2.513, 24.421], [9.361, 4.247, 20.385], [6.478, 2.512, 24.48], [6.668, 9.636, 17.114], [8.145, 4.439, 18.857], [7.921, 2.512, 22.959], [9.593, 7.697, 20.38], [2.668, 2.513, 22.946], [0.375, 0.818, 18.683], [2.843, 2.554, 20.841], [9.332, 7.759, 22.478], [0.161, 9.573, 20.497], [1.72, 6.06, 18.918], [7.094, 9.348, 19.113], [4.078, 7.76, 22.469], [9.438, 2.69, 16.728], [3.275, 4.32, 15.955], [9.218, 10.093, 16.292], [7.884, 6.438, 13.412], [4.381, 8.134, 16.431], [6.928, 2.454, 17.909], [-0.006, 7.645, 16.6], [1.327, 9.609, 16.962], [0.6, 1.394, 14.594], [7.039, 4.791, 15.241], [5.826, 2.403, 11.228], [5.199, 1.412, 13.302], [3.518, 10.322, 13.136], [5.962, 5.384, 17.386], [5.452, 9.865, 20.172], [7.059, 0.727, 15.101], [1.133, 7.49, 12.302]]}, "run_times": ["melt and quench of 2 cells with the learned potential PET-MAD, 64 runs (161 atoms): 1,948 to 7,378 s each on 4 vCPUs (AMD EPYC, Intel Xeon).", "r²SCAN relaxation in VASP, 126 runs (161 atoms): 1,208 to 7,001 s each on 16 vCPUs (AMD EPYC, Intel Xeon).", "HSE06 single point in VASP, 4 runs (161 atoms): 1,937 to 2,268 s each on 16 vCPUs (AMD EPYC)."]}